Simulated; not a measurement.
{"formula": "C7H9N3O2", "space_group": "P-1", "property": "electric field gradients and quadrupole couplings", "method": {"name": "r²SCAN+rVV10", "program": "dft", "known_error": "In our tests on 74 crystals, 83 quadrupole couplings of various elements lay typically 10% from the measured ones, and within 25% four times in five, though small ones can be far off."}, "notes": ["The gradients are for atoms at rest. Vzz is the tensor's principal value of largest size. A coupling is the size of eQVzz/h, for the isotope's tabulated quadrupole moment Q (Stone, IAEA, INDC(NDS)-0833, 2021). A site's number counts its element's sites in the structure's order.", "Our tests had no ²H, and no ¹⁴N in a molecule. Where water or a CH₃, NH₃ or NH₄ group turns, a measured coupling is an average, and can be far smaller.", "The remaining notes are on the crystal's structure and ground state.", "In a crystal of molecules, the gap in r²SCAN+rVV10 was typically 35 to 45% narrower than by G₀W₀ in our tests."], "caution": "Some of these results are doubtful; see the notes after them.", "values": {"sites": {"C1": {"Vzz_1e21_V_per_m2": 2.95, "asymmetry": 0.14}, "C2": {"Vzz_1e21_V_per_m2": 2.55, "asymmetry": 0.59}, "C3": {"Vzz_1e21_V_per_m2": 2.39, "asymmetry": 0.33}, "C4": {"Vzz_1e21_V_per_m2": 4.04, "asymmetry": 0.0}, "C5": {"Vzz_1e21_V_per_m2": 3.21, "asymmetry": 0.02}, "C6": {"Vzz_1e21_V_per_m2": 3.01, "asymmetry": 0.65}, "C7": {"Vzz_1e21_V_per_m2": 3.91, "asymmetry": 0.64}, "H1": {"Vzz_1e21_V_per_m2": 3.65, "asymmetry": 0.12, "isotope": "2H", "quadrupole_coupling_size_MHz": 0.253, "highest_NQR_line_MHz": 0.197}, "H2": {"Vzz_1e21_V_per_m2": 2.65, "asymmetry": 0.09, "isotope": "2H", "quadrupole_coupling_size_MHz": 0.183, "highest_NQR_line_MHz": 0.142}, "H3": {"Vzz_1e21_V_per_m2": 2.88, "asymmetry": 0.04, "isotope": "2H", "quadrupole_coupling_size_MHz": 0.199, "highest_NQR_line_MHz": 0.151}, "H4": {"Vzz_1e21_V_per_m2": 2.86, "asymmetry": 0.04, "isotope": "2H", "quadrupole_coupling_size_MHz": 0.198, "highest_NQR_line_MHz": 0.15}, "H5": {"Vzz_1e21_V_per_m2": 3.12, "asymmetry": 0.14, "isotope": "2H", "quadrupole_coupling_size_MHz": 0.216, "highest_NQR_line_MHz": 0.17}, "H6": {"Vzz_1e21_V_per_m2": 2.51, "asymmetry": 0.08, "isotope": "2H", "quadrupole_coupling_size_MHz": 0.173, "highest_NQR_line_MHz": 0.133}, "H7": {"Vzz_1e21_V_per_m2": 2.47, "asymmetry": 0.22, "isotope": "2H", "quadrupole_coupling_size_MHz": 0.171, "highest_NQR_line_MHz": 0.137}, "H8": {"Vzz_1e21_V_per_m2": 2.81, "asymmetry": 0.05, "isotope": "2H", "quadrupole_coupling_size_MHz": 0.194, "highest_NQR_line_MHz": 0.148}, "H9": {"Vzz_1e21_V_per_m2": 2.82, "asymmetry": 0.06, "isotope": "2H", "quadrupole_coupling_size_MHz": 0.195, "highest_NQR_line_MHz": 0.149}, "O1": {"Vzz_1e21_V_per_m2": -13.4, "asymmetry": 0.8, "isotope": "17O", "quadrupole_coupling_size_MHz": 8.27, "highest_NQR_line_MHz": 2.26}, "O2": {"Vzz_1e21_V_per_m2": -14.4, "asymmetry": 0.25, "isotope": "17O", "quadrupole_coupling_size_MHz": 8.93, "highest_NQR_line_MHz": 2.65}, "N1": {"Vzz_1e21_V_per_m2": -8.65, "asymmetry": 0.23, "Vzz_axis": "at 57° to its shortest bond (to C)", "isotope": "14N", "quadrupole_coupling_size_MHz": 4.28, "highest_NQR_line_MHz": 3.45}, "N2": {"Vzz_1e21_V_per_m2": -11.0, "asymmetry": 0.25, "Vzz_axis": "at 41° to its shortest bond (to C)", "isotope": "14N", "quadrupole_coupling_size_MHz": 5.43, "highest_NQR_line_MHz": 4.41}, "N3": {"Vzz_1e21_V_per_m2": -7.13, "asymmetry": 0.88, "Vzz_axis": "at 89° to the line to its nearest atom, an H", "isotope": "14N", "quadrupole_coupling_size_MHz": 3.52, "highest_NQR_line_MHz": 3.41}}}, "structure": {"cell": {"a": 6.366, "b": 7.765, "c": 8.453, "alpha": 73, "beta": 84.95, "gamma": 70.04}, "sites": [["C", "2i", -0.0002, 0.1485, 0.1781], ["C", "2i", 0.0367, 0.022, 0.7359], ["C", "2i", 0.1152, 0.8279, 0.3904], ["C", "2i", 0.1551, 0.7189, 0.9406], ["C", "2i", 0.3454, 0.7564, 0.9683], ["C", "2i", 0.3715, 0.9266, 0.8735], ["C", "2i", 0.3878, 0.2943, 0.4006], ["H", "2i", 0.0448, 0.4945, 0.7194], ["H", "2i", 0.0684, 0.7008, 0.4475], ["H", "2i", 0.1304, 0.5865, 0.0107], ["H", "2i", 0.146, 0.176, 0.206], ["H", "2i", 0.2237, 0.2984, 0.7254], ["H", "2i", 0.3552, 0.1623, 0.469], ["H", "2i", 0.3616, 0.585, 0.6147], ["H", "2i", 0.4705, 0.6564, 0.0602], ["H", "2i", 0.4806, 0.039, 0.1139], ["O", "2i", 0.2062, 0.4315, 0.7198], ["O", "2i", 0.2612, 0.4233, 0.294], ["N", "2i", 0.2211, 0.058, 0.762], ["N", "2i", 0.2936, 0.8457, 0.4329], ["N", "2i", 0.4183, 0.6981, 0.5551]], "relaxed_in": "r²SCAN+rVV10", "starting_structure": "a measured one from the Crystallography Open Database"}, "ground_state": {"method": "r²SCAN+rVV10", "program": "dft", "energy_above_hull_meV_per_atom": 239, "magnetic_order": "none"}, "notes_on_the_results": {"notes": ["By Löwdin's projections, N1's p orbital along the axis of Vzz holds 1.57 electrons, and the two across it 1.17 each on average; N2's p orbital along the axis of Vzz holds 1.58 electrons, and the two across it 1.08 each on average; N3's p orbital along the axis of Vzz holds 1.54 electrons, and the two across it 1.19 each on average. These counts move charge from anions to cations, so they compare only between sites with like neighbours, and to about 0.03 electron. In our tests such counts followed large changes of a gradient, but not always those of about 10%.", "Where the asymmetry is near 1, Vzz's sign and axis say little.", "The remaining notes are on the crystal's structure and ground state.", "Its volume ends 5% smaller than in the measured structure from which it began. The calculation leaves out thermal and zero-point expansion."]}, "run_times": {"this_property": ["r²SCAN+rVV10 single point with electric field gradients (42 atoms, 112 k-points): 21 s on 16 vCPUs (Intel Xeon).", "r²SCAN+rVV10 single point (42 atoms, 112 k-points): 25 s on 16 vCPUs (AMD EPYC).", "Together these used 12 vCPU-minutes."]}}